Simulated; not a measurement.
{"formula": "RbI3", "space_group": "Pnma", "property": "phonon spectrum", "method": {"name": "harmonic phonons by finite displacements in r²SCAN+rVV10", "program": "The DFT code for the forces and phonopy 4.13 for the interpolation, with our own scripts for the force constants and sums", "known_error": "In our tests of r²SCAN on insulators without moments, the highest optical frequency at Γ, without any longitudinal shift, was typically 1.3% from the measured one (91 crystals) and the entropy at 298 K 1.2% (62), with nine in ten within about 6 and 4%, but one soft polar mode was 30% too low."}, "notes": ["The force constants are from frozen waves at 8 distinct wavevectors, on a superlattice that is at least 13 Å across.", "The LO–TO splitting is from Born charges and ε∞ found by perturbation theory with r²SCAN.", "The optical frequencies at Γ are without the shift of the longitudinal modes.", "The sums over the modes are given whether or not the crystal survives to each temperature, and leave out anharmonicity and thermal expansion.", "An instability between the calculated wavevectors could be missed, as could a weak one to a uniform strain.", "The Debye temperature is that of a Debye spectrum with the same mean frequency, and can lie far from the usual one, which rests on the sound waves.", "The dispersion's lines are in the reciprocal axes of the conventional cell, and run from Γ up to the wave that doubles the primitive cell. A point with * is interpolated, which is least sure for the lowest branches, and can make a real mode imaginary. At ζ = 0 the longitudinal modes have their shift for that direction.", "Wavevectors q are in the reciprocal axes of the conventional cell.", "The values leave out spin–orbit coupling.", "The remaining notes are on the crystal's structure and ground state.", "The gap of a halide in r²SCAN+rVV10 is typically 25 to 35% too narrow, by our tests.", "With spin–orbit coupling a gap in r²SCAN+rVV10 is usually too narrow, so it needn't be nearer the real one than the gap without."], "values": {"has_imaginary_modes": false, "highest_frequency_cm-1": 165, "optical_frequencies_at_gamma_cm-1": [29, 30, 31, 31, 33, 36, 37, 38, 39, 42, 45, 46, 46, 47, 51, 53, 57, 59, 59, 63, 65, 66, 67, 68, 70, 71, 71, 73, 73, 76, 76, 76, 77, 83, 84, 88, 89, 104, 107, 108, 108, 142, 147, 152, 155], "highest_longitudinal_frequency_at_gamma_cm-1": 165, "frequencies_at_zone_boundary_cm-1": {"q = (0, 0, 1/2)": [17, 17, 22, 22, 25, 25, 32, 32, 36, 36, 40, 40, 43, 43, 48, 48, 49, 49, 49, 49, 58, 58, 64, 64, 71, 71, 72, 72, 74, 74, 74, 74, 76, 76, 77, 77, 84, 84, 86, 86, 106, 106, 111, 111, 146, 146, 157, 157], "q = (1/2, 0, 0)": [18, 18, 20, 20, 30, 30, 33, 33, 35, 35, 40, 40, 43, 43, 43, 43, 46, 46, 50, 50, 61, 61, 65, 65, 71, 71, 73, 73, 74, 74, 75, 75, 76, 76, 77, 77, 81, 81, 87, 87, 105, 105, 111, 111, 143, 143, 160, 160], "q = (1/2, 0, 1/2)": [18, 18, 23, 23, 24, 24, 26, 26, 35, 35, 41, 41, 41, 41, 44, 44, 49, 49, 53, 53, 63, 63, 69, 69, 71, 71, 73, 73, 74, 74, 74, 74, 76, 76, 76, 76, 83, 83, 84, 84, 106, 106, 109, 109, 146, 146, 155, 155], "q = (0, 1/2, 1/2)": [21, 21, 24, 24, 34, 34, 36, 36, 39, 39, 40, 40, 45, 45, 46, 46, 47, 47, 55, 55, 57, 57, 60, 60, 67, 67, 69, 69, 70, 70, 75, 75, 77, 77, 78, 78, 84, 84, 86, 86, 106, 106, 110, 110, 148, 148, 149, 149], "q = (1/2, 1/2, 0)": [23, 23, 23, 23, 36, 36, 36, 36, 39, 39, 39, 39, 45, 45, 45, 45, 50, 50, 50, 50, 60, 60, 60, 60, 66, 66, 66, 66, 73, 73, 73, 73, 77, 77, 77, 77, 85, 85, 85, 85, 108, 108, 108, 108, 149, 149, 149, 149], "q = (0, 1/2, 0)": [24, 24, 27, 27, 29, 29, 36, 36, 38, 38, 39, 39, 44, 44, 45, 45, 54, 54, 55, 55, 58, 58, 62, 62, 64, 64, 68, 68, 70, 70, 71, 71, 75, 75, 75, 75, 87, 87, 87, 87, 106, 106, 109, 109, 147, 147, 149, 149], "q = (1/2, 1/2, 1/2)": [26, 26, 26, 26, 32, 32, 32, 32, 37, 37, 37, 37, 44, 44, 44, 44, 54, 54, 54, 54, 61, 61, 61, 61, 68, 68, 68, 68, 73, 73, 73, 73, 77, 77, 77, 77, 84, 84, 84, 84, 108, 108, 108, 108, 148, 148, 148, 148]}, "dispersion_cm-1": {"(ζ, 0, 0)": {"ζ = 0": [0, 0, 0, 29, 30, 31, 31, 33, 36, 37, 38, 39, 42, 45, 46, 47, 47, 51, 53, 59, 59, 63, 65, 66, 66, 67, 68, 70, 71, 71, 73, 73, 76, 76, 76, 77, 84, 86, 88, 89, 104, 107, 108, 112, 142, 147, 152, 165], "ζ = 1/4*": [9, 11, 16, 26, 30, 31, 32, 34, 34, 37, 40, 40, 41, 44, 45, 46, 47, 49, 50, 54, 61, 63, 64, 64, 70, 70, 71, 71, 72, 72, 73, 73, 75, 76, 76, 77, 82, 85, 88, 88, 104, 106, 109, 112, 142, 145, 155, 164], "ζ = 1/2": [18, 18, 20, 20, 30, 30, 33, 33, 35, 35, 40, 40, 43, 43, 43, 43, 46, 46, 50, 50, 61, 61, 65, 65, 71, 71, 73, 73, 74, 74, 75, 75, 76, 76, 77, 77, 81, 81, 87, 87, 105, 105, 111, 111, 143, 143, 160, 160]}, "(0, ζ, 0)": {"ζ = 0": [0, 0, 0, 29, 30, 31, 31, 33, 36, 37, 38, 39, 42, 45, 46, 47, 50, 51, 53, 57, 59, 59, 63, 65, 66, 67, 68, 69, 71, 73, 73, 76, 76, 76, 76, 83, 84, 84, 88, 89, 104, 107, 108, 108, 142, 147, 152, 155], "ζ = 1/4*": [12, 15, 24, 29, 30, 31, 35, 35, 35, 37, 38, 39, 40, 42, 45, 48, 51, 52, 54, 58, 59, 59, 62, 63, 66, 66, 67, 69, 71, 72, 73, 75, 75, 75, 76, 80, 85, 85, 88, 88, 104, 107, 108, 108, 143, 148, 151, 152], "ζ = 1/2": [24, 24, 27, 27, 29, 29, 36, 36, 38, 38, 39, 39, 44, 44, 45, 45, 54, 54, 55, 55, 58, 58, 62, 62, 64, 64, 68, 68, 70, 70, 71, 71, 75, 75, 75, 75, 87, 87, 87, 87, 106, 106, 109, 109, 147, 147, 149, 149]}, "(0, 0, ζ)": {"ζ = 0": [0, 0, 0, 29, 30, 31, 31, 33, 36, 37, 38, 39, 42, 45, 46, 47, 47, 51, 57, 57, 59, 59, 63, 65, 67, 68, 69, 69, 71, 71, 73, 73, 76, 76, 76, 77, 83, 84, 88, 91, 104, 108, 108, 113, 142, 152, 155, 159], "ζ = 1/4*": [8, 12, 16, 25, 29, 30, 31, 32, 33, 38, 39, 40, 43, 44, 46, 47, 49, 51, 52, 54, 58, 59, 64, 65, 70, 71, 71, 71, 71, 73, 74, 74, 76, 76, 77, 77, 83, 83, 88, 89, 104, 107, 109, 112, 143, 150, 156, 159], "ζ = 1/2": [17, 17, 22, 22, 25, 25, 32, 32, 36, 36, 40, 40, 43, 43, 48, 48, 49, 49, 49, 49, 58, 58, 64, 64, 71, 71, 72, 72, 74, 74, 74, 74, 76, 76, 77, 77, 84, 84, 86, 86, 106, 106, 111, 111, 146, 146, 157, 157]}}, "density_of_states": {"bin_width_cm-1": 10, "percent_of_modes": [0, 3, 7, 14, 13, 7, 12, 19, 8, 0, 7, 1, 0, 0, 5, 3, 0]}, "mean_frequency_cm-1": 67, "mean_frequency_by_element_cm-1": {"Rb": 61, "I": 70}, "debye_temperature_of_the_mean_frequency_K": 129, "widest_gap_cm-1": 29, "branch_groups": [{"branches": 40, "range_cm-1": [0, 91], "kinetic_energy_percent": {"I": 70, "Rb": 30}}, {"branches": 4, "range_cm-1": [104, 113], "kinetic_energy_percent": {"I": 98}}, {"branches": 4, "range_cm-1": [142, 165], "kinetic_energy_percent": {"I": 99}}], "zero_point_energy_meV_per_atom": 12.5, "vibrational_free_energy_meV_per_atom": {"50 K": 9, "100 K": -3, "200 K": -44, "298 K": -96, "600 K": -303, "1000 K": -638}, "vibrational_entropy_J_per_K_mol_atoms": {"50 K": 15.8, "100 K": 30.2, "200 K": 46.6, "298 K": 56.4, "600 K": 73.8, "1000 K": 86.5}, "isochoric_heat_capacity_J_per_K_mol_atoms": {"50 K": 18.2, "100 K": 22.7, "200 K": 24.3, "298 K": 24.7, "600 K": 24.9, "1000 K": 24.9}, "isochoric_specific_heat_at_298_K_J_per_g_K": 0.212, "mean_on_site_force_constant_N_per_m": {"Rb": 20, "I": 47}, "rms_displacement_along_one_axis_at_298_K_Å": {"Rb": 0.209, "I": 0.186}, "rms_displacement_along_one_axis_at_0_K_Å": {"Rb": 0.062, "I": 0.052}, "rms_displacement_by_axis_at_298_K_Å": {"Rb": {"a": 0.203, "b": 0.199, "c": 0.223}, "I": {"a": 0.182, "b": 0.188, "c": 0.188}}}, "measured": ["Measured: standard entropy 225.5 J/(mol K), or 56.38 J/(K·mol of atoms) (298.15 K, National Bureau of Standards evaluation of solid-state cell data).", "Measured: standard entropy 226 J/(mol K) (orthorhombic)."], "structure": {"cell": {"a": 10.742, "b": 6.556, "c": 9.73}, "sites": [["Rb", "4c", 0.1695, 0.25, 0.0272], ["I", "4c", 0.1253, 0.25, 0.5443], ["I", "4c", 0.3428, 0.25, 0.3468], ["I", "4c", 0.4228, 0.25, 0.7625]], "relaxed_in": "r²SCAN+rVV10", "starting_structure": "a calculated one from the Materials Project"}, "ground_state": {"method": "r²SCAN+rVV10", "program": "dft", "energy_above_hull_meV_per_atom": 0, "magnetic_order": "none"}, "notes_on_the_results": {"notes": ["The zone's boundary is listed only where a wave doubles the cell. The softest mode there has 79% of its kinetic energy on I and 21% on Rb, and moves the atoms mostly along b."]}, "run_times": {"this_property": ["r²SCAN+rVV10 single point, 66 runs: from 17 s (16 atoms, 64 k-points) to 73 s (32 atoms, 32 k-points) on 16 vCPUs (AMD EPYC), summing to 47 min.", "r²SCAN DFPT permittivity and Born charges with their ground state (16 atoms, 24 k-points, further k-points of its own for the field's response): 27 s on 16 vCPUs (AMD EPYC).", "phonopy, phonon spectrum and thermal properties from given force constants (16 atoms): 2 s on 4 vCPUs (AMD EPYC).", "phonopy, phonon density of states from given force constants (16 atoms): 1 s on 4 vCPUs (AMD EPYC).", "phonopy, phonon dispersion from given force constants (16 atoms): 1 s on 4 vCPUs (AMD EPYC).", "Together these used 13 vCPU-hours."]}}